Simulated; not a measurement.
{"material": "amorphous SiO₂/largely crystalline HfO₂ with an oxide layer of In", "family": "dipole layers between amorphous silica and largely crystalline hafnia", "design": {"dopant": "In", "codopant": null, "share": 50}, "added_cations_1e14_per_cm2": {"In": 7.26}, "method": "Learned potentials made this structure. NEP89 quenched the two films, and PET-MAD relaxed them, and then, with every mass set to 25 u, melted the middle of the stack at 5000 K, held it at 3200 K for 4.5 ps, cooled it to 1400 K in 9 ps and then to 100 K, and relaxed it. r²SCAN at 500 eV (PAW, Γ point, dipole correction) then relaxed it for up to 12 steps, towards 0.12 eV/Å. Atoms tagged 0 stayed where the potentials put them, and those tagged 2 moved as one body. The undoped stacks' and crystalline oxides' values were calculated beforehand in the DFT code, with the same PAW files. A threshold shift is the vacuum step of a blank, which is the same stack with a layer of HfO₂, less this stack's.", "check_against_measurements": "This method missed its check: for six elements, differences between mean shifts were 0.32 V off, where 0.25 was allowed and predicting no change gives 0.44. That supports a large change's direction, and not its size. The other quantities are unchecked. No measured shift was compared for In.", "limits": "There is no silicon channel, gate metal or fixed charge, and the layer was put at the interface by hand. The potentials have no explicit long-range electrostatics. PET-MAD's energies favour large dipoles more than r²SCAN's do, so it probably exaggerates differences between layers. The slab's free faces can set its gap. The melt's height is fixed by an assumed volume for each oxide, which the added thickness mostly repeats.", "note": "This is one small glass. Its step scatters from glass to glass by 0.6 to 1.2 V, depending on the layer, so only the mean of many is a prediction. A state's shares are as the DFT code divides it among the atoms, and another division would give other shares.", "zero_of_the_shifts": "The blank only adds HfO₂ to HfO₂, which should shift nothing, yet its vacuum step lies 0.26 ± 0.05 V from that of the stack with no layer, for an unknown cause. So the zero of these shifts is unsure by about that much, and those from the blank were mostly more negative than the measured ones. This layer's mean shift is negative from the blank and positive from the stack with no layer, so the calculation doesn't show which way it moves a threshold.", "threshold_shift_of_all_cells_V": {"mean": -0.026, "standard_error": 0.066, "cells": 124, "mean_from_the_stack_with_no_layer": 0.25}, "r2SCAN": {"vacuum_step_hafnia_less_silica_eV": -1.772, "slab_gap_eV": 3.132, "highest_filled_state_shares": {"O": 0.94, "Si": 0.01, "Hf": 0.02, "In": 0.03}, "lowest_empty_state_shares": {"O": 0.56, "Si": 0.01, "Hf": 0.04, "In": 0.38}, "threshold_shift_V": 0.717, "largest_force_left_eV_per_angstrom": 0.147, "dopants": {"In": {"effective_coordination_number": 4.6, "oxygen_bond_angstrom": 2.12, "share_of_its_oxygens_on_Si": 0.27, "share_of_its_oxygens_on_Hf": 0.77}}, "Si_O_Si_bridges": 43, "oxygens_on_one_Si": 10, "O_O_bonds": 0}, "structure_from_the_learned_potentials": {"cell_angstrom": [10.5, 10.5, 29.0], "elements": "O Si O O O Si Si Si Si O O Si O O Si O O Si O O O Si O O O O O Si Si Si O O O O O Si O Si O Si O O O Si Si O O O Si Si O O Si O Si O O O O O O Si O O Si O O O O O O Si Hf O O Hf O Hf O Hf O O Hf O Hf O O O O O Hf Hf Hf O O Hf O O O Hf O Hf O Hf O O O O Hf Hf Hf Hf O Hf O O O Hf O O O O O Hf O Hf O O O O Hf O O O O Hf O O O O O Hf O O O O O In O In In O In In O In In O O O In O O O", "tags": "00010110100001111010110111100011010001011100000110011110100001100101011122221121112222111111222122112222111122111222211221212211111221112122221111111111111111111111", "positions_angstrom": [[9.705, 2.914, 5.248], [5.353, 4.503, 6.659], [2.316, 9.972, 5.773], [5.731, 3.989, 10.624], [0.91, 6.389, 7.589], [10.116, 6.467, 15.546], [3.851, 9.707, 10.945], [0.956, 6.766, 5.99], [2.595, 7.204, 11.469], [6.154, 0.969, 7.855], [7.594, 1.298, 5.686], [10.492, 2.656, 8.399], [0.578, 3.699, 7.303], [8.038, 8.408, 10.411], [4.739, 2.724, 10.853], [1.673, 7.203, 10.102], [2.565, 10.191, 10.076], [9.18, 1.547, 6.025], [5.192, 10.056, 10.078], [6.654, 5.392, 6.28], [0.767, 4.557, 11.494], [2.246, 7.787, 14.406], [1.204, 1.643, 8.777], [2.588, 9.331, 14.842], [6.355, 8.761, 15.939], [3.846, 10.388, 12.437], [8.706, 4.209, 12.01], [7.882, 5.614, 7.285], [3.874, 9.891, 6.31], [2.011, 6.292, 8.775], [0.878, 9.266, 18.112], [6.571, 6.294, 9.982], [5.508, 2.968, 6.142], [3.102, 5.695, 11.707], [10.183, 0.298, 5.675], [0.75, 9.684, 6.238], [4.953, 0.424, 5.607], [8.014, 6.98, 9.638], [9.308, 1.839, 7.624], [2.312, 4.48, 10.978], [0.11, 10.272, 10.346], [3.219, 3.185, 11.354], [0.666, 5.363, 5.166], [6.073, 1.426, 6.289], [3.725, 6.947, 6.472], [9.153, 5.271, 6.441], [5.13, 4.514, 8.28], [2.242, 4.786, 9.366], [9.747, 4.568, 10.841], [10.303, 4.247, 5.982], [4.221, 5.457, 6.015], [9.886, 3.413, 9.689], [1.22, 0.055, 9.215], [9.657, 8.941, 12.532], [6.278, 4.811, 9.387], [3.804, 10.355, 7.874], [8.58, 0.346, 11.689], [2.442, 7.147, 5.536], [4.506, 8.368, 6.235], [0.769, 9.697, 7.872], [0.193, 8.203, 5.773], [8.158, 9.228, 11.811], [7.015, 9.034, 12.929], [7.91, 7.113, 7.936], [4.909, 0.551, 8.824], [1.876, 7.762, 12.806], [7.689, 4.542, 8.506], [4.398, 1.94, 9.469], [3.37, 6.848, 8.068], [3.529, 6.882, 14.748], [9.265, 6.02, 10.164], [10.194, 10.415, 11.901], [0.891, 6.483, 23.395], [0.882, 2.481, 21.827], [0.89, 5.006, 22.011], [4.388, 1.229, 23.407], [4.327, 0.57, 17.956], [9.551, 10.288, 18.16], [2.64, 5.333, 23.827], [0.714, 2.357, 19.628], [9.521, 1.132, 19.829], [10.248, 4.95, 14.955], [6.138, 3.892, 22.301], [6.14, 0.081, 23.834], [0.887, 1.226, 23.407], [7.886, 10.26, 22.013], [9.664, 2.436, 15.076], [2.65, 3.664, 20.078], [2.663, 8.808, 20.212], [2.242, 6.556, 18.891], [4.344, 1.949, 19.634], [2.497, 0.576, 13.971], [7.889, 6.482, 23.398], [4.385, 7.73, 21.82], [0.888, 10.261, 22.006], [9.437, 5.044, 18.594], [2.637, 2.523, 23.781], [7.884, 2.483, 21.821], [9.194, 10.082, 16.153], [8.004, 9.054, 14.913], [6.141, 7.772, 23.775], [7.888, 1.231, 23.405], [4.39, 10.257, 22.018], [2.638, 3.891, 22.305], [7.684, 1.0, 17.894], [6.068, 8.513, 20.101], [7.938, 8.96, 18.237], [6.096, 0.977, 19.878], [6.138, 9.144, 22.303], [9.638, 9.147, 22.291], [6.141, 4.667, 18.354], [2.848, 4.696, 18.37], [4.595, 5.696, 19.197], [4.389, 6.477, 23.402], [2.632, 7.775, 23.772], [9.631, 2.527, 23.783], [7.884, 7.732, 21.812], [0.92, 7.898, 19.627], [7.514, 6.076, 18.767], [9.64, 5.338, 23.825], [4.388, 5.006, 22.012], [2.416, 1.207, 19.528], [9.639, 7.778, 23.762], [4.21, 7.599, 19.669], [4.385, 2.479, 21.822], [2.637, 9.143, 22.297], [4.226, 1.71, 14.451], [9.83, 6.526, 19.851], [9.587, 3.685, 20.191], [0.365, 1.464, 17.77], [8.026, 7.734, 19.754], [9.64, 0.083, 23.823], [6.139, 5.331, 23.826], [9.664, 9.018, 20.119], [6.186, 3.591, 20.146], [7.76, 2.17, 19.692], [2.634, 0.081, 23.826], [0.776, 4.008, 18.214], [7.888, 5.01, 22.01], [0.891, 7.732, 21.809], [6.136, 2.524, 23.776], [9.637, 3.894, 22.306], [4.559, 3.265, 18.065], [4.526, 8.283, 17.85], [5.414, 5.279, 16.53], [2.72, 4.054, 16.387], [9.984, 6.292, 17.154], [8.652, 3.927, 13.99], [0.949, 7.333, 15.241], [4.678, 3.393, 15.637], [5.737, 0.62, 13.31], [6.867, 3.315, 15.112], [8.0, 1.74, 16.012], [0.824, 3.082, 16.12], [7.244, 0.48, 14.599], [2.291, 0.254, 17.542], [6.044, 9.898, 18.058], [8.803, 7.207, 14.961], [5.639, 1.905, 11.844], [7.947, 3.604, 18.103], [4.976, 7.267, 16.072], [1.941, 1.311, 15.723], [0.82, 0.6, 12.824], [3.88, 8.12, 11.154]]}, "structure_after_r2SCAN": {"cell_angstrom": [10.5, 10.5, 29.0], "elements": "O Si O O O Si Si Si Si O O Si O O Si O O Si O O O Si O O O O O Si Si Si O O O O O Si O Si O Si O O O Si Si O O O Si Si O O Si O Si O O O O O O Si O O Si O O O O O O Si Hf O O Hf O Hf O Hf O O Hf O Hf O O O O O Hf Hf Hf O O Hf O O O Hf O Hf O Hf O O O O Hf Hf Hf Hf O Hf O O O Hf O O O O O Hf O Hf O O O O Hf O O O O Hf O O O O O Hf O O O O O In O In In O In In O In In O O O In O O O", "tags": "00010110100001111010110111100011010001011100000110011110100001100101011122221121112222111111222122112222111122111222211221212211111221112122221111111111111111111111", "positions_angstrom": [[9.705, 2.914, 5.248], [5.353, 4.503, 6.659], [2.316, 9.972, 5.773], [5.649, 3.996, 10.63], [0.91, 6.389, 7.589], [9.583, 6.076, 15.096], [3.754, 9.639, 10.905], [0.956, 6.766, 5.99], [2.437, 7.226, 11.461], [6.154, 0.969, 7.855], [7.594, 1.298, 5.686], [10.492, 2.656, 8.399], [0.578, 3.699, 7.303], [7.911, 8.464, 10.274], [4.641, 2.738, 10.829], [1.59, 7.209, 10.062], [2.473, 10.134, 10.055], [9.18, 1.547, 6.025], [5.118, 10.044, 10.094], [6.654, 5.392, 6.28], [0.637, 4.524, 11.491], [1.722, 7.643, 14.317], [1.204, 1.643, 8.777], [2.005, 9.157, 14.947], [5.869, 8.216, 15.593], [3.63, 10.263, 12.412], [8.464, 4.14, 11.747], [7.882, 5.614, 7.285], [3.874, 9.891, 6.31], [2.011, 6.292, 8.775], [0.301, 8.691, 17.776], [6.557, 6.273, 9.987], [5.508, 2.968, 6.142], [2.89, 5.719, 11.806], [10.183, 0.298, 5.675], [0.75, 9.684, 6.238], [4.953, 0.424, 5.607], [7.976, 6.992, 9.609], [9.308, 1.839, 7.624], [2.194, 4.489, 11.007], [-0.022, 10.283, 10.254], [3.133, 3.208, 11.343], [0.666, 5.363, 5.166], [6.073, 1.426, 6.289], [3.725, 6.947, 6.472], [9.153, 5.271, 6.441], [5.13, 4.514, 8.28], [2.217, 4.802, 9.4], [9.649, 4.576, 10.77], [10.303, 4.247, 5.982], [4.221, 5.457, 6.015], [9.865, 3.426, 9.642], [1.16, 0.058, 9.196], [9.382, 9.03, 12.422], [6.271, 4.789, 9.396], [3.804, 10.355, 7.874], [8.364, 0.436, 11.485], [2.442, 7.147, 5.536], [4.506, 8.368, 6.235], [0.769, 9.697, 7.872], [0.193, 8.203, 5.773], [7.924, 9.331, 11.632], [6.733, 9.128, 12.685], [7.91, 7.113, 7.936], [4.909, 0.551, 8.824], [1.613, 7.908, 12.689], [7.689, 4.542, 8.506], [4.351, 1.933, 9.449], [3.37, 6.848, 8.068], [2.953, 6.664, 14.569], [9.243, 6.072, 10.157], [9.95, 10.467, 11.756], [0.26, 5.868, 23.049], [0.251, 1.866, 21.481], [0.259, 4.391, 21.665], [3.757, 0.614, 23.061], [3.705, 0.11, 17.507], [8.976, 9.726, 17.841], [2.009, 4.718, 23.481], [0.116, 1.774, 19.26], [8.916, 0.578, 19.544], [9.88, 4.637, 14.372], [5.507, 3.278, 21.955], [5.509, -0.534, 23.487], [0.256, 0.611, 23.061], [7.255, 9.645, 21.667], [9.063, 2.2, 14.837], [2.015, 3.099, 19.733], [2.06, 8.278, 19.882], [1.636, 6.054, 18.556], [3.71, 1.398, 19.229], [2.114, 0.354, 13.834], [7.258, 5.867, 23.052], [3.754, 7.115, 21.473], [0.257, 9.646, 21.659], [8.839, 4.506, 18.21], [2.006, 1.908, 23.435], [7.253, 1.868, 21.475], [8.8, 9.475, 15.848], [7.528, 8.678, 14.639], [5.51, 7.157, 23.429], [7.257, 0.616, 23.059], [3.758, 9.642, 21.672], [2.007, 3.276, 21.959], [7.19, 0.475, 17.568], [5.468, 7.927, 19.827], [7.289, 8.438, 17.896], [5.469, 0.429, 19.44], [5.507, 8.529, 21.957], [9.006, 8.532, 21.945], [5.521, 4.156, 18.104], [2.219, 4.223, 18.072], [3.979, 5.203, 18.876], [3.758, 5.862, 23.056], [2.001, 7.16, 23.426], [9.0, 1.912, 23.437], [7.253, 7.117, 21.466], [0.32, 7.381, 19.292], [6.926, 5.512, 18.469], [9.008, 4.722, 23.479], [3.757, 4.391, 21.666], [1.826, 0.636, 19.161], [9.008, 7.163, 23.416], [3.626, 7.122, 19.329], [3.754, 1.864, 21.476], [2.006, 8.528, 21.951], [3.728, 1.552, 14.242], [9.25, 5.995, 19.407], [8.948, 3.132, 19.8], [-0.219, 0.826, 17.487], [7.389, 7.212, 19.398], [9.009, -0.532, 23.477], [5.508, 4.716, 23.48], [9.039, 8.457, 19.776], [5.574, 3.021, 19.801], [7.166, 1.589, 19.36], [2.003, -0.534, 23.48], [0.177, 3.453, 17.817], [7.257, 4.395, 21.664], [0.26, 7.117, 21.462], [5.504, 1.908, 23.43], [9.006, 3.28, 21.96], [3.915, 2.802, 17.69], [4.007, 7.835, 17.538], [4.987, 4.836, 16.228], [2.168, 3.951, 16.031], [9.319, 5.641, 16.647], [8.087, 3.633, 13.623], [0.363, 7.065, 14.944], [4.073, 3.182, 15.354], [5.431, 0.612, 13.3], [6.323, 2.965, 14.606], [7.418, 1.636, 15.879], [0.309, 3.003, 15.599], [6.519, 0.079, 14.885], [1.654, -0.26, 17.08], [5.478, 9.495, 17.476], [8.267, 6.79, 14.481], [5.512, 1.883, 11.826], [7.301, 3.049, 17.686], [4.487, 6.783, 15.814], [1.421, 1.228, 15.443], [0.538, 0.704, 12.673], [3.782, 8.051, 11.134]]}, "run_times": ["melt and quench of 2 cells with the learned potential PET-MAD, 64 runs (164 atoms): 2,241 to 4,167 s each on 4 vCPUs (AMD EPYC, Intel Xeon).", "r²SCAN relaxation, 127 runs (164 atoms): 98 to 1,196 s each on 16 vCPUs (AMD EPYC, Intel Xeon).", "HSE06 single point, 4 runs (164 atoms): 420 to 508 s each on 16 vCPUs (AMD EPYC)."]}